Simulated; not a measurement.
{"fragment": "C", "formula": "C", "covered_by": "CO*, 4 in the cell, or 3.0 a nm²", "face": "Mo₃Si(110)", "about": "Part of a network of reactions for the thermal atomic layer deposition of Mo3Si on itself. The slab was cut from the crystal at rev-vdW-DF2's lattice (a = 4.891 Å), and is 6.7 Å thick, with its lowest 44% of atoms held and Si outermost. In rev-vdW-DF2 it had the lowest surface energy of 15 endings of 5 low-index faces that aren't polar, each in its smallest cell, at chemical potentials midway between those of the film's equilibria with its two neighbouring solids. In rev-vdW-DF2's tests of this slab with Cl, CO and an adatom, a finer k-mesh than the energies' moved an energy of adsorption by up to 0.008 eV (0.5%), a wider cell (where the site was the same) by 0.005 eV (0.3%), and more held layers by 0.05 eV (3.1%), where the percentages are of those energies' mean size.", "method": "Plane-wave PAW DFT in our DFT code. rev-vdW-DF2 made the structures and vibrations, from starts that learned potentials proposed, and r²SCAN+rVV10, optB88-vdW and RPBE are single points on those structures. optB88-vdW is close kin to rev-vdW-DF2, so their agreement shows little. RPBE has no dispersion, so it binds large fragments too weakly, to the slab and to each other. A star marks what is adsorbed. Energies are electronic, with no zero-point energy unless they say so. PET-MAD ran with D3 dispersion. The slab is Mo48Si24, with its lowest 32 atoms held, in a cell of 1.35 nm² by 22.5 Å, with a dipole correction. Its k-mesh is 2×2 shifted for structures and 3×3 shifted for energies, which are extrapolated from a Gaussian smearing of 0.2 eV. Each energy had a search for lower electronic states. rev-vdW-DF2's also tested for a magnet, and the other methods have spin only where it found one. In a bond or a structure the slab's atoms are marked (s) and the layer's (l), and z is from the slab's highest atom under the layer alone. Atoms count as bonded within 1.22 times the sum of their covalent radii plus 0.1 Å, and hollows of different stacking aren't told apart. Wavenumbers are with the slab held still, so by the reduced mass the stretch of a bond to one of its atoms is too low, by up to about half where that atom is much the lighter. The layer is held still too, so the stretch of a heavy atom's bond to one of its light atoms can be several times too low. The layer's copies are spectators, and whatever the equation names is added to them. Every structure has that same count, which stay whole on the slab but are arranged anew, and its energy is taken against the layer alone, as its own search arranged it, which needn't be the lowest way. What is added can squeeze the spectators into the rest of a small cell, which can cost more than on a wide face at this coverage. Only a metal atom that is added, bare or in a complex, may bond to spectators, and not if one of its ligands is their like. Any other bond to one counts as another species, and so as another step. Whether such a layer would form, or last at a process's temperature, isn't tested here.", "the_layer_alone_in_rev-vdW-DF2": {"copies_by_their_bonds": {"C to 1 Mo": 4}}, "known_errors": ["Against 9 binding energies of H, O and small molecules on Ru, Rh and Ir, derived from measurements, the mean absolute error was 0.33 eV (29% of the mean size) in rev-vdW-DF2, 0.49 (43%) in r²SCAN+rVV10, 0.33 (29%) in optB88-vdW and 0.29 (25%) in RPBE. In rev-vdW-DF2, all of them were too strong. RPBE's error is mostly that of NH₃ and two alkanes, which it binds too weakly or not at all. In rev-vdW-DF2, 7 differences between them of over 0.2 eV (0.61 on average) were 25% off, and 100% had the right sign. So rev-vdW-DF2 missed our pass mark (0.2 eV and 25%, with differences under 50% off and 85% right in sign). Trends between faces are barely tested. No measured case had a halogen, a precursor or a large ligand, or was on Mo or a compound.", "That check is of clean faces. Among spectators only two values were checked, water's binding among O on Ru and CO's barrier to burning among O on Rh (with 0.44 of a layer, against the measured 0.5), and the mean absolute error was 0.18 eV (20% of the mean size) in rev-vdW-DF2, 0.33 (37%) in r²SCAN+rVV10, 0.18 (21%) in optB88-vdW and 0.27 (30%) in RPBE. These are too few for a pass.", "A lower arrangement may exist. A fragment that is no step's reactant has seldom had such a start.", "Of 161 random states and tops on covered faces, a search twice as long from another seed found one lower by over 0.1 eV for 29 (18%), by 1.12 eV at most, and only a higher one for 25. It found one for 1 of the 2 that had none.", "In 14 random cases with no spin in the narrower cells, VASP's r²SCAN+rVV10 gave the saddles' heights over their two ends within 0.008 eV of this program's on average (1.0% of their mean size), and 0.04 eV at worst."], "search": "The learned potential PET-MAD relaxed 64 starts, and then 32 changes to the lowest. Some were set aside, as it bonded to a spectator (2 starts); a spectator rose out of contact with the slab (1 start). Another learned potential relaxed the lowest again. DFT relaxed 5 of the proposed structures.", "reaction": "CH4(g) → C* + 2 H2(g)", "its_energy_eV": {"covered": {"rev-vdW-DF2": 2.39, "r²SCAN+rVV10": 2.63, "optB88-vdW": 2.41, "RPBE": 2.64, "range": "0.25 eV, 10% of their mean size (0.24 eV without RPBE)", "signs": "agree"}, "clean": {"rev-vdW-DF2": 2.4, "r²SCAN+rVV10": 2.68, "optB88-vdW": 2.44, "RPBE": 2.74}}, "rise_from_the_clean_face_eV": {"rev-vdW-DF2": -0.02, "r²SCAN+rVV10": -0.05, "optB88-vdW": -0.03, "RPBE": -0.11, "range": "0.09 eV, of values near zero (0.03 eV without RPBE)", "signs": "too near zero to tell"}, "in_rev-vdW-DF2": {"bonded": "C to 2 Mo and 2 Si", "bonded_on_the_clean_face": "C to 3 Mo and 1 Si", "bonds_to_the_slab_Å": {"C1–Mo(s)": [2.02, 2.03], "C1–Si(s)": [2.1, 2.12]}, "bader_charge_e": -1.4, "work_function_eV": {"the_layer_alone": 5.27, "with_it": 5.36}, "wavenumbers_cm-1": "280 486 541", "to_the_nearest_spectators_Å": ["C1–C(l) 3.81", "C1–C(l) 3.89", "C1–C(l) 6.10"], "structure_Å": "C1 0.00 0.00 0.71; Mo(s) -1.58 -0.13 -0.54; Mo(s) 1.58 0.13 -0.56; Si(s) 0.07 -2.00 0.05; Si(s) -0.06 2.00 0.04; C(l) -2.41 2.81 1.62; C(l) 2.50 -2.84 1.62; C(l) -2.47 -5.51 1.60"}, "run_times": ["a search for a fragment's layers with the learned potential PET-MAD (112 atoms): 2,717 s on 16 vCPUs (AMD EPYC).", "anneals by molecular dynamics, and relaxations with a learned potential, and not DFT (80 atoms): 145 s on one shared H100.", "relaxations with a learned potential, and not DFT, 2 runs (80 to 81 atoms): 2 s each on one shared H100.", "rev-vdW-DF2 relaxation of a slab in our DFT code, 10 runs (80 to 81 atoms): 59 to 178 s each on 16 vCPUs (AMD EPYC, Intel Xeon).", "rev-vdW-DF2 single point on a slab in our DFT code, with a search for lower electronic states, 3 runs (80 to 81 atoms): 21 to 551 s each on 16 vCPUs (AMD EPYC, Intel Xeon).", "a search for a fragment's poses with the learned potential PET-MAD (73 atoms): 80 s on 16 vCPUs (AMD EPYC).", "a search for a fragment's poses among spectators with the learned potential PET-MAD (81 atoms): 151 s on 16 vCPUs (AMD EPYC).", "r²SCAN+rVV10 single point on a slab in our DFT code, with a search for lower electronic states, 2 runs (80 to 81 atoms): 134 to 187 s each on 16 vCPUs (AMD EPYC).", "optB88-vdW single point on a slab in our DFT code, with a search for lower electronic states, 2 runs (80 to 81 atoms): 62 to 80 s each on 16 vCPUs (AMD EPYC, Intel Xeon).", "RPBE single point on a slab in our DFT code, with a search for lower electronic states, 2 runs (80 to 81 atoms): 59 to 64 s each on 16 vCPUs (AMD EPYC).", "rev-vdW-DF2 force constants of an adsorbate by finite differences in our DFT code (81 atoms): 138 s on 16 vCPUs (AMD EPYC)."]}